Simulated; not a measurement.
{"formula": "C2H6AuO2PS2", "space_group": "P-1", "property": "relaxed structure and formation energy", "method": {"name": "r²SCAN+rVV10", "program": "dft", "known_error": "On molecular and organic crystals with hydrogen in our tests, none with a Hubbard U, it put 14 formation energies 0.1 eV per atom below their measured enthalpies, and made volumes 5% too small, on average. Its competing phases and elements may have used any of our builds. Put on one zero, their energies agreed within 0.13 meV per atom in nine of ten, but about one magnetic run in fifty ended in another state."}, "notes": ["The values with spin–orbit coupling rest on a further run, with no atom moved. All the others leave it out.", "The hull is built from a list of measured and predicted phases of these elements, in the same method. Most of those were relaxed by a learned potential and then loosely by DFT, which in a few left the potential's cell as it was.", "In our tests the cohesive energies of 22 transition metals missed by 0.4 eV per atom on average, and a compound carries its elements' errors in proportion.", "The formation energy leaves out zero-point energy, which matters with so much hydrogen.", "The cohesive energy is relative to free atoms, and not to free molecules.", "An organic compound can lie far above the hull and still keep, since its bonds change only over high barriers.", "The groups are judged by their atoms' distances, and leave out bonds to metals.", "A label such as Au1 counts that element's sites, in the structure's order.", "Our list of phases has no other structure of this formula, so none was compared.", "In a crystal of molecules, the gap in r²SCAN+rVV10 was typically 35 to 45% narrower than by G₀W₀ in our tests.", "With spin–orbit coupling a gap in r²SCAN+rVV10 is usually too narrow, so it needn't be nearer the real one than the gap without."], "values": {"formation_energy_eV_per_atom": -0.482, "energy_above_hull_meV_per_atom": 133, "cohesive_energy_eV_per_atom": 3.96, "band_gap_eV": 2.7, "gap_is_direct": true, "least_direct_gap_eV": 2.7, "density_g_per_cm3": 3.3, "volume_Å3_per_atom": 12.74, "magnetic_order": "none", "formation_energy_with_spin_orbit_eV_per_atom": -0.479, "band_gap_with_spin_orbit_eV": 2.52, "least_direct_gap_with_spin_orbit_eV": 2.52, "covalent_groups_of_non_metals_per_formula_unit": {"C2H6O2PS2": 1}, "dimensions_of_bonding": 0, "is_polar": false, "nearest_neighbours_Å": {"H–C": 1.09, "C–O": 1.45, "P–O": 1.57, "P–S": 2.01, "Au–S": 2.3}, "neighbours": {"Au1 and Au2": "2 S at 2.30 to 2.32 Å (173 to 174° apart)", "H1, H2, H3, H4, H5, H6, H7, H8, H9, H10, H11 and H12": "1 C at 1.09 Å", "C1, C2, C3 and C4": "3 H at 1.09 Å and 1 O at 1.45 Å", "P1 and P2": "2 O at 1.57 to 1.59 Å (103° apart) and 2 S at 2.01 to 2.03 Å", "O1, O2, O3 and O4": "1 C at 1.45 Å and 1 P at 1.57 to 1.59 Å (C–O–P 120 to 121°)", "S1, S2, S3 and S4": "1 P at 2.01 to 2.03 Å and 1 Au at 2.30 to 2.32 Å (P–S–Au 98 to 103°)"}, "shortest_distances_of_other_pairs_Å": {"Au–Au": 3.04}, "lowest_mixture_of_other_formulas": [{"formula": "CH5PO3", "space_group": "P2_1/c", "share_of_atoms": 0.476, "formation_energy_eV_per_atom": -1.091, "structure_is_from": "the Materials Project"}, {"formula": "CH4", "space_group": "I-43m", "share_of_atoms": 0.238, "formation_energy_eV_per_atom": -0.258, "structure_is_from": "the Materials Project"}, {"formula": "AuPS4", "space_group": "P-1", "share_of_atoms": 0.143, "formation_energy_eV_per_atom": -0.18, "structure_is_from": "the Materials Project"}, {"formula": "AuS", "space_group": "C2/m", "share_of_atoms": 0.095, "formation_energy_eV_per_atom": -0.089, "structure_is_from": "our own calculations"}, {"formula": "C", "share_of_atoms": 0.048}], "energy_above_that_mixture_meV_per_atom": 133}, "measured": ["Measured at 193 K: a = 6.980 Å, b = 9.514 Å, c = 12.395 Å, α = 105.37°, β = 97.97° and γ = 103.54° (Lee et al., Journal of the American Chemical Society, 2002; COD 4115115). The relaxed volume is 5.4% smaller. In the measured cell, the relaxed fractional coordinates put every atom but H within 0.20 Å of its measured place, and every H within 0.44 Å. A measured place of H is often rough, above all where it was found with X-rays, which hardly see H and put it too near the atom that it is bonded to.", "Measured: volume 13.46 Å³/atom (193 K, diffraction)."], "structure": {"cell": {"a": 6.832, "b": 9.405, "c": 12.305, "alpha": 106.75, "beta": 98.41, "gamma": 104.28}, "sites": [["Au", "2i", 0.0096, 0.0202, 0.1345], ["Au", "2i", 0.0623, 0.9881, 0.6287], ["H", "2i", 0.0309, 0.5588, 0.1846], ["H", "2i", 0.1293, 0.4181, 0.2284], ["H", "2i", 0.2786, 0.5424, 0.1643], ["H", "2i", 0.227, 0.6882, 0.4061], ["H", "2i", 0.2878, 0.6142, 0.6137], ["H", "2i", 0.3027, 0.8949, 0.4703], ["H", "2i", 0.3532, 0.5768, 0.7466], ["H", "2i", 0.3744, 0.8096, 0.3384], ["H", "2i", 0.3796, 0.3904, 0.0004], ["H", "2i", 0.3854, 0.2029, 0.917], ["H", "2i", 0.4013, 0.2499, 0.0698], ["H", "2i", 0.5462, 0.7009, 0.7023], ["C", "2i", 0.1228, 0.4788, 0.1652], ["C", "2i", 0.3472, 0.7969, 0.4207], ["C", "2i", 0.4098, 0.5985, 0.6728], ["C", "2i", 0.4433, 0.2958, 0.0015], ["P", "2i", 0.1911, 0.7512, 0.9832], ["P", "2i", 0.3221, 0.2974, 0.5618], ["O", "2i", 0.0342, 0.3665, 0.0483], ["O", "2i", 0.3334, 0.6398, 0.9759], ["O", "2i", 0.4759, 0.4694, 0.6115], ["O", "2i", 0.4622, 0.1996, 0.5071], ["S", "2i", 0.0963, 0.2788, 0.4293], ["S", "2i", 0.2371, 0.251, 0.7022], ["S", "2i", 0.2409, 0.8539, 0.8627], ["S", "2i", 0.2497, 0.8888, 0.1505]], "relaxed_in": "r²SCAN+rVV10", "before_relaxation": {"source": "a measured one from the Crystallography Open Database", "space_group": "P-1", "cell": {"a": 6.98, "b": 9.514, "c": 12.395, "alpha": 105.37, "beta": 97.97, "gamma": 103.54}, "sites": [["Au", "2i", 0.0055, 0.0153, 0.1312], ["Au", "2i", 0.0484, 0.9881, 0.6258], ["H", "2i", 0.0229, 0.5403, 0.1774], ["H", "2i", 0.1146, 0.4216, 0.2219], ["H", "2i", 0.2457, 0.5324, 0.1653], ["H", "2i", 0.2714, 0.6961, 0.3853], ["H", "2i", 0.2734, 0.5918, 0.6107], ["H", "2i", 0.2914, 0.865, 0.4625], ["H", "2i", 0.337, 0.5688, 0.7325], ["H", "2i", 0.3925, 0.839, 0.3533], ["H", "2i", 0.3977, 0.3844, 0.013], ["H", "2i", 0.4073, 0.2289, 0.9269], ["H", "2i", 0.4186, 0.246, 0.0597], ["H", "2i", 0.4954, 0.6783, 0.6873], ["C", "2i", 0.109, 0.473, 0.163], ["C", "2i", 0.36, 0.8, 0.416], ["C", "2i", 0.384, 0.584, 0.665], ["C", "2i", 0.457, 0.299, 0.005], ["P", "2i", 0.1892, 0.7539, 0.9796], ["P", "2i", 0.3137, 0.2904, 0.5639], ["O", "2i", 0.026, 0.3573, 0.0486], ["O", "2i", 0.3314, 0.6448, 0.9732], ["O", "2i", 0.453, 0.4592, 0.6112], ["O", "2i", 0.456, 0.1977, 0.5124], ["S", "2i", 0.1024, 0.2721, 0.4303], ["S", "2i", 0.2188, 0.2421, 0.6997], ["S", "2i", 0.2376, 0.8576, 0.8599], ["S", "2i", 0.243, 0.8859, 0.1433]]}}, "notes_on_the_results": {"notes": ["DFT reaches this structure both by itself and after a learned potential has taken the relaxation's first steps. No distortion of lower symmetry was looked for, except any that an order of spins or orbitals brings, so the crystal may be unstable against one.", "Its volume ends 5% smaller than in the measured structure from which it began. The calculation leaves out thermal and zero-point expansion.", "The strongest bonds, judged by their lengths, form separate Au₂H₁₂C₄P₂O₄S₄ groups, and the shortest contact between those is H–H at 2.30 Å. Between atoms other than H it is O–O at 3.01 Å.", "The formation energy is relative to fcc Au, H₂ molecules, graphite, black P (measured enthalpies usually start from red P or else from white P, which lies higher), O₂ molecules and orthorhombic S₈.", "No moments survive from a start with parallel spins.", "The band gap is direct, at the zone-boundary point k = (0.5, 0, 0). The conduction bands are as low at a point near k = (0.3, 0.35, 0.03), to within 0.01 eV. Here k is in the reciprocal axes of the conventional cell."]}, "run_times": {"relaxation_and_ground_state": ["The learned potential PET-MAD, first guess at the structure, which DFT may not use (56 atoms): 24 s on 4 vCPUs (Intel Xeon).", "r²SCAN+rVV10 single point, 3 runs (56 atoms): from 19 s (12 k-points) to 24 s (18 k-points, spin-polarised) on 16 vCPUs (Intel Xeon), summing to 66 s.", "r²SCAN+rVV10 relaxation, 4 runs (56 atoms): from 23 s (18 k-points, 2 steps) to 84 s (18 k-points, 12 steps) on 16 vCPUs (Intel Xeon), summing to 3.9 min.", "r²SCAN+rVV10 single point with band energies, 3 runs (56 atoms, 18 k-points): from 51 s (bands at 53 k-points) to 1.7 min (bands at 87 k-points) on 16 vCPUs (Intel Xeon), summing to 3.8 min.", "r²SCAN+rVV10+SOC single point with band energies, 2 runs (56 atoms, 12 k-points): 38 s (bands at 10 k-points) and 55 s (with a search for the band edges over many further k-points) on 16 vCPUs (Intel Xeon).", "Together these used 2.8 vCPU-hours."]}}